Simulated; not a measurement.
{"formula": "CuC2NH2Br", "space_group": "P-1", "property": "band gap", "method": {"name": "HSE06, without phonons or spin–orbit coupling, but for the values that name the coupling", "program": "dft", "known_error": "In our tests on 80 compounds of Cu or Ag, HSE06 missed the measured gap by 0.35 eV on average, and was usually too narrow."}, "notes": ["Coordinates of k are in the reciprocal axes of the conventional cell.", "The remaining notes are on the crystal's structure and ground state.", "r²SCAN binds monovalent Cu in halides too weakly against divalent Cu and the metal, by 0.3 to 0.5 eV for each Cu atom in our tests against measurement. So it makes the real CuCl, CuBr and CuI unstable, and halides with less Cu too stable."], "structure": {"cell": {"a": 3.772, "b": 6.897, "c": 7.734, "alpha": 109.03, "beta": 99.26, "gamma": 95.76}, "sites": [["Cu", "2i", 0.1986, 0.443, 0.3728], ["C", "2i", 0.1148, 0.8262, 0.0098], ["C", "2i", 0.1887, 0.0068, 0.1643], ["N", "2i", 0.0746, 0.1826, 0.1561], ["H", "2i", 0.2102, 0.6857, 0.0181], ["H", "2i", 0.3403, 0.0117, 0.2976], ["Br", "2i", 0.2698, 0.3325, 0.6508]], "relaxed_in": "r²SCAN+rVV10", "starting_structure": "a measured one from the Crystallography Open Database"}, "values": {"band_gap_eV": 2.08, "gap_type": "indirect", "valence_top_at": "zone-boundary point k = (0, 0, 0.5)", "conduction_bottom_at": "zone-boundary point k = (0.5, −0.5, 0)", "least_direct_gap_eV": 2.4, "least_direct_gap_at": "zone-boundary point k = (0, 0, 0.5)", "band_gap_with_spin_orbit_eV": 2.07}, "ground_state": {"method": "r²SCAN+rVV10", "program": "dft", "energy_above_hull_meV_per_atom": 209, "band_gap_eV": 1.03, "magnetic_order": "none"}, "notes_on_the_results": {"notes": ["The gap with spin–orbit coupling is HSE06's, less the 0.01 eV that the coupling takes from the gap in r²SCAN on this structure."]}, "run_times": {"this_property": ["HSE06 single point with band energies (14 atoms, 96 k-points, bands at 7 k-points): 33 s on 16 vCPUs (AMD EPYC).", "r²SCAN single point (14 atoms, 54 k-points): 9 s on 4 vCPUs (AMD EPYC).", "r²SCAN single point (14 atoms, 240 k-points): 10 s on 16 vCPUs (AMD EPYC).", "r²SCAN single point with band energies, 2 runs (14 atoms, 54 k-points): 5 s (bands at 67 k-points) and 6 s (bands at 200 k-points) on 16 vCPUs (AMD EPYC).", "r²SCAN+SOC single point with band energies (14 atoms, 54 k-points, with a search for the band edges over many further k-points): 9 s on 16 vCPUs (AMD EPYC).", "Together these used 17 vCPU-minutes.", "Of these, the runs added for a study of the band edges with spin–orbit coupling (methods run: r²SCAN, r²SCAN+SOC) used 8.6 vCPU-minutes.", "A calculation may also rest on runs that weren't added for it."]}}